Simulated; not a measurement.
{"formula": "Ni2HfSn", "space_group": "Fm-3m", "property": "relaxed structure and ground state", "method": {"name": "rVV10", "program": "VASP 6.6.1", "in_general": "The crystal is relaxed with density functional theory in VASP, a plane-wave PAW code, using rVV10, a nonlocal van der Waals functional, with spin. DFT starts from a learned potential's guess (PET-MAD or PET-OMat) where that lies near the starting structure, and from the starting structure too where the guess goes far. A few collinear magnetic orders are tried wherever a moment survives, and the relaxation keeps the starting symmetry unless such an order lowers it. All this is at 0 K, for perfectly ordered crystals, without zero-point energy, spin–orbit coupling or a Hubbard U. VASP gives the energies, forces and stresses, and our own optimiser moves the atoms and the cell, with the stress corrected for the finite cutoff."}, "values": {"volume_Å3_per_atom": 15.74, "density_g_per_cm3": 10.93, "formation_energy_eV_per_atom": -0.441, "band_gap_eV": 0.0, "magnetic_order": "none"}, "structure": {"cell": {"a": 6.315}, "sites": [["Ni", "8c", 0.25, 0.25, 0.25], ["Hf", "4a", 0, 0, 0], ["Sn", "4b", 0.5, 0.5, 0.5]], "relaxed_in": "rVV10", "starting_structure": "a measured one from the Crystallography Open Database", "before_relaxation": {"space_group": "Fm-3m", "cell": {"a": 6.24}, "sites": [["Ni", "8c", 0.25, 0.25, 0.25], ["Hf", "4a", 0, 0, 0], ["Sn", "4b", 0.5, 0.5, 0.5]]}}, "measured": ["Measured at an unlisted temperature: a = 6.240 Å (Journal of Magnetism and Magnetic Materials 30, 374, 1983; COD 1523151). The relaxed volume is 3.6% larger."], "notes_on_the_results": {"notes": ["Relaxed Ni₂HfSn: space group Fm-3m, 4 atoms in the primitive cell, 15.74 Å³ per atom, 10.93 g/cm³", "Neighbours: Ni has 4 Hf at 2.73 Å, 4 Sn at 2.73 Å and 6 Ni at 3.16 Å. Hf has 8 Ni at 2.73 Å and 6 Sn at 3.16 Å. Sn has 8 Ni at 2.73 Å and 6 Hf at 3.16 Å.", "Formation energy: −0.441 eV per atom, from ferromagnetic fcc Ni (space group Fm-3m), hcp Hf (space group P6_3/mmc) and grey Sn (space group Fd-3m).", "Magnetism: no moments. No lower state came from starting with parallel spins.", "Band gap (rVV10): none, so it is a metal. The density of states at the Fermi level, averaged over about 0.1 eV, is 0.53 per eV per atom."]}, "run_times": {"this_calculation": ["VASP, rVV10 single point, 4 runs (4 atoms, light settings): from 21 s (7×7×7 k-mesh) to 59 s (7×7×7 k-mesh, spin-polarised) on 16 vCPUs, summing to 2.5 min.", "The learned potential PET-OMat, finite-difference Hessian to precondition DFT's relaxation, 2 runs (4 atoms): 8 to 9 s each on 4 vCPUs (AMD EPYC).", "VASP, rVV10 relaxation, 2 runs (4 atoms, 3 steps): 52 s (7×7×7 k-mesh) and 3.9 min (12×12×12 k-mesh) on 16 vCPUs (AMD EPYC).", "VASP, rVV10 single point with band energies (4 atoms, 9×9×9 k-mesh, bands at 72 k-points): 43 s on 16 vCPUs (AMD EPYC).", "Together these used 2.1 vCPU-hours."]}}